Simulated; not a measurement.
{"formula": "SbAsSe3", "space_group": "Pnma", "property": "point defect", "of": {"defect": "Sn on As's site"}, "method": {"name": "DD-RSH-CAM supercell at one k-point, with the atoms held where r²SCAN+rVV10 left them after a search in PBEsol, and corrected for its size", "program": "VASP 6.6.1, with our DFT code for the band gap and the permittivities, and pydefect 0.10.1 for the correction", "known_error": "Seventeen donors' levels were 0.19 eV from measured ones on average, but the six deeper than 0.1 eV were 0.4 off and the worst 1.7."}, "notes": ["Charges from +1 to −1 were calculated, in a supercell of 60 atoms whose images lie 9.6 Å apart. There, at one mean-value k-point, away from Γ, VASP relaxed nine defect structures with PBEsol, and then, with r²SCAN+rVV10, the best at each charge that the defect held. A relaxation stops, often at its first step in the second functional, once it is predicted to gain under 4 meV more in the first or 8 meV in the second, and that gain is counted. One that runs out of steps may have up to 50 meV left. The size correction (after Kumagai and Oba) uses a static permittivity of 23 to 132 by axis.", "Only the nearest neighbours are listed, so longer bonds may be left out.", "The remaining notes are on the crystal's structure and ground state.", "Without spin–orbit coupling, a narrow gap in r²SCAN+rVV10 of a compound of Sb, Te, Hg or Tl can be too wide as well as too narrow."], "caution": "Some of these results are doubtful; see the notes after them.", "structure": {"cell": {"a": 9.62, "b": 3.872, "c": 13.866}, "sites": [["Sb", "4c", 0.0293, 0.25, 0.1361], ["As", "4c", 0.1468, 0.25, 0.555], ["Se", "4c", 0.1656, 0.25, 0.9725], ["Se", "4c", 0.2991, 0.25, 0.7099], ["Se", "4c", 0.5023, 0.25, 0.1199]], "relaxed_in": "r²SCAN+rVV10", "starting_structure": "a calculated one from the Alexandria database"}, "values": {"host_band_gap_eV": 0.84, "stable_charges": [1, -1], "further_charges_may_be_stable": true, "transition_levels": [{"charges": "+1/-1", "above_valence_band_eV": 0.74, "below_conduction_band_eV": 0.09}]}, "ground_state": {"method": "r²SCAN+rVV10", "program": "our DFT code", "energy_above_hull_meV_per_atom": 14, "magnetic_order": "none"}, "notes_on_the_results": {"notes": ["VASP then ran DD-RSH-CAM on three of the defect's structures and on the perfect cell, with the atoms held. Those are the states that were stable in r²SCAN or might become so, and the hybrid hasn't tested any other charge. The valence-band top is the perfect cell's highest level, moved by r²SCAN's step from its k-point to the true top, and the gap of 0.8 eV is DD-RSH-CAM's by our DFT code. These values leave out spin–orbit coupling, which narrows the ground state's gap by 0.03 eV. DD-RSH-CAM's share of exact exchange falls from 100% at short range to 6% at long range, which is the inverse of the crystal's electronic permittivity, and is half way between at 0.4 Å.", "As the Fermi level rises through the gap, the defect's charge goes from +1 to −1. (+1/−1) lies 0.74 eV above the valence-band top and 0.09 eV below the conduction-band bottom. It takes more than one electron at once, but there the charge 0 lies 0.05 eV higher, so near that a negative U isn't shown.", "Counting from the valence-band top, the study from r²SCAN+rVV10's energies, in HSE06's gap of 0.9 eV, has (+1/−1) at 0.72 eV. That puts (+1/−1) 0.21 eV below HSE06's conduction-band bottom.", "At a charge of −1, it has 6 Se at 2.80 to 2.99 Å, where As had 6 Se at 2.57 to 2.88 Å. At a charge of +1, it has 6 Se at 2.66 to 2.82 Å, where As had 6 Se at 2.57 to 2.88 Å.", "The level (+1/−1) lies so near the conduction-band bottom that the charge −1 may not be stable."]}, "run_times": {"this_property": ["Our DFT code, r²SCAN DFPT permittivity and Born charges with their ground state (20 atoms, 72 k-points, further k-points of its own for the field's response): 28 min on 4 vCPUs (Intel Xeon Platinum 8259CL).", "Our DFT code, RPA@r²SCAN dielectric matrix at one q-point with its ground state (20 atoms, 2 k-points, 2,154 empty bands, 100 eV screening cutoff): 3.6 min on 16 vCPUs (Intel Xeon).", "Our DFT code, DD-RSH-CAM single point (20 atoms, 32 k-points): 5.6 min on 32 vCPUs (Intel Xeon).", "Our DFT code, DD-RSH-CAM's screened stand-in single point with band energies (20 atoms, 32 k-points, bands at 9 k-points): 4.2 min on 32 vCPUs (AMD EPYC).", "Our DFT code, r²SCAN single point, 2 runs (20 atoms): 14 s (20 k-points) and 42 s (72 k-points) on 4 vCPUs.", "Our DFT code, r²SCAN single point with band energies (20 atoms, 48 k-points, bands at 75 k-points): 3 s on one H100 GPU.", "Our DFT code, r²SCAN single point with band energies, 4 runs (20 atoms, 48 k-points): from 17 s (bands at 17 k-points) to 67 s (bands at 24 k-points) on 4 vCPUs, summing to 2.1 min.", "Our DFT code, HSE06 single point with band energies (20 atoms, 32 k-points, bands at 9 k-points): 10 min on 32 vCPUs (Intel Xeon).", "Our DFT code, r²SCAN single point with band energies (20 atoms, 48 k-points, bands at 4 k-points): 35 s on 4 vCPUs (Intel Xeon 6975P-C).", "Our DFT code, r²SCAN DFPT Γ-point phonons, permittivity and Born charges with their ground state (20 atoms, 72 k-points, further k-points of its own for the field's response): 14 s on one H100 GPU.", "pydefect, finite-size charge corrections, 10 runs: 2 to 3 s each on 4 vCPUs (AMD EPYC), summing to 26 s.", "Its runs, timed or not, include those on the perfect crystal, and the semilocal search for the defect's structures."]}}